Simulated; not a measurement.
{"what": "Modifying a surface, as before an etch: added N, on bare Ag(111)", "coverage": "9 N atoms in the cell, which is 10.4 per nm², or 3/4 for each (1×1) cell of the unreconstructed face", "series": "The coverage changes, through 1, 3, 4, 6, 9 and 12 in the cell.", "method": "Plane-wave PAW DFT in our DFT code, with a smooth cutoff centred on 570 eV, a shifted 4×4 mesh, a dipole correction, and Gaussian smearing of 0.2 eV, extrapolated to zero. Slabs and gases were relaxed in r²SCAN+rVV10. RPBE and rev-vdW-DF2 are single points on the r²SCAN+rVV10 structures and lattice, and of those only rev-vdW-DF2 has dispersion. The cell keeps the untreated lattice, so a modified layer can be strained. Energies have no zero-point, thermal or spin–orbit terms, and none is a barrier. Each slab's energy had a search for lower electronic states, spin-polarised ones included. Each gas is the lowest of a few shapes, in each functional's own lowest spin, which needn't be the measured ground state.", "starting_surface": "Ag₆₀, over 86.3 Å². The slab was cut from the bulk crystal, with 5 atomic layers. The lowest 2 are held at the bulk's places.", "search": "Basin hopping with short anneals, on the learned potentials PET-MAD-XS and PET-MAD-S (1.6), which have no spin, tried 7,618 structures, with the added atoms on the surface, in its bonds and beneath it. From the lowest, 200 more were tried on another learned potential. In at least one round the lowest there didn't count, as part of its layer had come off or stood too high. The lowest structures on like materials, at a lower coverage (repeated at other sites) and with other added elements were also tried here, first on a learned potential. The surface's own atoms could move, but none was added or lost. A structure didn't count if a molecule had come off, if two like added atoms had bonded, if one lay among the held atoms, or if it stood over 6 Å above the starting top. DFT calculated 16 of them and relaxed 3, with PET-MAD-S choosing the optimiser's steps. DFT ranked them without spin, apart from the few that had a search for lower states. The lowest in this cell needn't be the real surface's form, nor one that it can reach.", "known_errors": "This kind's check against measurements passed for structures, and missed for energies and levels. In r²SCAN+rVV10, 25 bond lengths of adatoms on metals, Si and Ge were off by a mean 1.3% (0.03 Å), and the commonest site was right in all 30 layers, though for I on Ni(100) the lowest structure was a rebuilt one, and not the measured overlayer. It overbound H, O, Cl and I on metals by a mean 12% of the bond to the free atom (0.41 eV in 14 cases, against a mark of 8%), and by 28% in the four with a halogen. On those 14, rev-vdW-DF2 erred by 12% and RPBE by 5%. They take the lowest calculated coverage, which can be below the measured one. In r²SCAN+rVV10, eight changes of a work function, ionisation energy or electron affinity were off by a mean 38% (0.51 eV, against a mark of 25%), and 11 of 12 measured signs were right. The largest error was 87% (2.6 eV), for O on diamond, where the search found a rebuilt layer that the real surface needn't have. Against nine measured enthalpies of reactions among main-group gases, the bare electronic energies were off by a mean 2% (0.16 eV) in r²SCAN+rVV10, 8% in RPBE, 5% in rev-vdW-DF2 and 2% in HSE06. Against four of tungsten's fluorides, which also lack spin–orbit coupling, r²SCAN+rVV10 overbound by a mean 7% (0.9 eV). Removal energies haven't been checked against measurements, and aren't etch rates. They can jump by several eV between coverages, with how well the hole heals. Of about 1,600 whose remaining atoms another calculation also reached, a fifth were over 10% lower with the rest in its lowest known form. RPBE's removal energies can be far below the others'. In one test each on Si, TiN and HfO₂, relaxing the slabs in RPBE at its own volume raised them by 1, 5 and 19% (up to 0.65 eV), which closed under a fifth of that difference. A second search, twice as hard and from another seed, ended over 0.05 eV a cell above or below the first in 3 of 78 plain overlayers, and in 33 of 76 rebuilt layers. Those 33 differed by a median 3% of the mean reaction energy (0.04 eV), and four by over 10%. On the same structures and one k-point, VASP differed from our DFT code by a mean 0.7% in both 173 reaction energies (0.01 eV) and 100 removal energies (0.03 eV). Lower structures can still have been missed. A rebuilt layer's shift of levels depends on the structure that its search ended in, which all the methods share. In 76 such layers a second search moved it by a mean 22% (0.24 eV) in r²SCAN+rVV10, and by up to 2 eV, with a change of sign. It moved 78 plain overlayers' shifts by a mean 4%, and seven of those by 0.05 to 0.5 eV. ", "lowest_structure_in_r²SCAN+rVV10": "Back bonds broken in the cell: 24. Added atoms that lie beneath a neighbour: 6. Atoms other than H, N, O, S and halogens that lie over 1.2 Å from the starting places that they best match: 24 Ag (up to 1.8 Å). With so many moved, another matching of the atoms could give far fewer broken and new bonds. New bonds among the surface's own atoms: 24 Ag–Ag. A whole plane has slid sideways, and so changed its partners.", "reaction_energies_eV (negative is downhill)": [{"reaction": "1/2 N₂(g) → N(surface)", "mean_from_the_starting_surface": {"r²SCAN+rVV10": 2.48, "RPBE": 3.01, "rev-vdW-DF2": 2.54}, "methods_on_its_sign": "they agree", "mean_from_6_to_9_in_the_cell": {"r²SCAN+rVV10": 2.57, "RPBE": 3.11, "rev-vdW-DF2": 2.65}}, {"reaction": "N(g) → N(surface)", "mean_from_the_starting_surface": {"r²SCAN+rVV10": -2.31, "RPBE": -2.04, "rev-vdW-DF2": -2.62}, "methods_on_its_sign": "they agree"}, {"reaction": "NH₃(g) → N(surface) + 3/2 H₂(g)", "mean_from_the_starting_surface": {"r²SCAN+rVV10": 3.48, "RPBE": 3.82, "rev-vdW-DF2": 3.38}, "methods_on_its_sign": "they agree"}], "taking_off_an_atom": {"about": "The energy to take one atom of the surface into the gas, alone or with ligands from within 5 Å. PET-MAD-S ranked up to 12 unlike atoms that have enough within that reach, mostly with only their own and the nearest others, and DFT relaxed what the easiest of those left behind. That had no further search, so each value is an upper bound on its reaction's energy in this cell. A lone atom was taken from a modified site. Bonds and moves are net changes, since a like atom can drop into the hole. Only these products were tried.", "from_this_surface": [{"leaves_as": "Ag(g)", "its_unpaired_electrons_in_r²SCAN+rVV10": 1, "energy_eV": {"r²SCAN+rVV10": 3.89, "RPBE": 2.54, "rev-vdW-DF2": 3.55}, "methods_on_the_sign": "they agree", "bonds_cut": {"Ag–Ag": 9, "Ag–N": 2}, "atoms_tried": 1, "largest_move_of_the_rest_Å": 0.91}], "from_the_starting_surface": [{"leaves_as": "Ag(g)", "its_unpaired_electrons_in_r²SCAN+rVV10": 1, "energy_eV": {"r²SCAN+rVV10": 3.88, "RPBE": 2.57, "rev-vdW-DF2": 3.41}, "methods_on_the_sign": "they agree", "bonds_cut": {"Ag–Ag": 9}, "atoms_tried": 1, "largest_move_of_the_rest_Å": 0.06}]}, "the_modified_layer": {"about": "All in r²SCAN+rVV10, as means over each group. For the surface's own atoms, two numbers are the values before and after the modification. Bonds are judged by distance. A back bond joins two of the starting surface's atoms, other than H and terminal groups, and counts as broken once it's 25% longer or another atom has gone into it. ICOHP (more negative for a stronger covalent bond, and not a bond energy) and the bond order ICOBI come from our DFT code's own, still provisional projection, and compare only between bonds of the same elements. Bader's charges are left out where their basins are in doubt. Löwdin's depend on the projection, and show only trends.", "added_atoms": [{"atoms": "6 N, bonded to 6 Ag, with at least one of those over 0.6 Å above it", "height_over_those_Å": 0.04, "Bader_charge_e": -1.08, "Löwdin_charge_e": -1.21, "N–Ag": {"length_Å": 2.146, "range_Å": [2.09, 2.23], "ICOHP_eV": -2.11, "ICOBI": 0.29}}, {"atoms": "3 N, bonded to 3 Ag", "height_over_those_Å": 1.2, "Bader_charge_e": -0.8, "Löwdin_charge_e": -0.95, "N–Ag": {"length_Å": 2.025, "ICOHP_eV": -3.4, "ICOBI": 0.56}}], "lowest_and_highest_added_atom_over_the_starting_top_Å": [-3.31, 1.77], "mean_distance_to_the_nearest_like_added_atom_Å": {"N": 4.18}, "the_surface's_atoms": [{"atoms": "9 Ag, bonded to 1 N of the added atoms", "rise_Å": -0.01, "Bader_charge_e": [0.01, 0.15], "change_of_Löwdin_charge_e": 0.16, "back_bonds_an_atom": {"before": 12.0, "kept": 11.0, "broken": 1.0, "new": {"Ag": 1.0}}, "kept_back_bonds": {"to": "Ag", "length_Å": [2.879, 2.921], "ICOHP_eV": [-0.61, -0.55], "ICOBI": [0.083, 0.079]}}, {"atoms": "18 Ag, bonded to 2 N of the added atoms", "rise_Å": 0.43, "Bader_charge_e": [0.0, 0.37], "change_of_Löwdin_charge_e": 0.42, "back_bonds_an_atom": {"before": 10.5, "kept": 9.0, "broken": 1.5, "new": {"Ag": 1.5}}, "kept_back_bonds": {"to": "Ag", "length_Å": [2.881, 2.961], "ICOHP_eV": [-0.61, -0.37], "ICOBI": [0.091, 0.051]}}], "broken_back_bonds_in_the_cell": 24}, "levels_eV": {"work_function_before_and_after": {"r²SCAN+rVV10": [4.5, 5.99], "RPBE": [4.26, 5.66], "rev-vdW-DF2": [4.74, 6.09]}, "its_change": {"r²SCAN+rVV10": 1.48, "RPBE": 1.4, "rev-vdW-DF2": 1.35}}, "other_structures": {"others_that_r²SCAN+rVV10_relaxed_to_within_0.01_to_0.2_eV_a_cell": 2}, "structure": {"about": "Relaxed in r²SCAN+rVV10, in Cartesian Å, and without its 24 deepest atoms.", "cell": [[9.985, 0.0, 0.0], [-4.993, 8.648, 0.0], [0.0, 0.0, 29.0]], "added": ["N 1.66 8.64 13.17", "N 1.66 2.88 13.17", "N 6.66 5.76 13.17", "N 4.99 2.88 10.67", "N 0.00 5.76 10.67", "N 4.99 8.64 10.67", "N 8.32 2.88 8.08", "N -1.67 8.64 8.08", "N 3.33 5.76 8.08"], "others": ["Ag 0.85 7.23 11.97", "Ag 0.85 1.46 11.97", "Ag 5.84 4.35 11.97", "Ag 3.29 8.64 11.97", "Ag 3.29 2.88 11.97", "Ag -1.70 5.76 11.97", "Ag 5.84 1.41 11.97", "Ag 0.85 4.29 11.97", "Ag 5.84 7.17 11.97", "Ag 8.32 2.88 11.88", "Ag -1.67 8.64 11.88", "Ag 3.33 5.76 11.88", "Ag 6.64 2.88 9.34", "Ag -3.34 8.64 9.34", "Ag 1.65 5.76 9.34", "Ag -0.83 7.19 9.34", "Ag 9.16 1.43 9.34", "Ag 4.16 4.31 9.34", "Ag -0.83 4.33 9.34", "Ag 4.16 1.45 9.34", "Ag 4.16 7.21 9.34", "Ag 1.66 2.88 9.28", "Ag 6.65 5.76 9.28", "Ag 1.66 8.64 9.28", "Ag 4.99 8.64 6.75", "Ag 0.00 5.76 6.75", "Ag 4.99 2.88 6.75", "Ag -2.54 7.14 6.69", "Ag 2.46 4.26 6.69", "Ag 7.45 1.37 6.68", "Ag 0.07 2.88 6.68", "Ag 5.06 5.76 6.68", "Ag 0.07 8.64 6.68", "Ag 2.46 1.50 6.68", "Ag 7.45 4.38 6.68", "Ag 2.46 7.27 6.68"]}, "run_times": ["r²SCAN+rVV10 relaxation of the starting surface in our DFT code, with other functionals' single points (60 atoms): 1,035 s on 16 vCPUs (AMD EPYC).", "r²SCAN+rVV10 relaxations of a gas in our DFT code, with other functionals' single points, 5 runs (1 to 4 atoms): 29 to 352 s each on 8 vCPUs (AMD EPYC, Intel Xeon).", "r²SCAN+rVV10 relaxations with the treatment undone, in our DFT code (60 atoms): 235 s on 32 vCPUs (AMD EPYC 9755).", "r²SCAN+rVV10 relaxations of the surfaces that products leave behind, in our DFT code, with other functionals' single points, 2 runs (59 to 68 atoms): 558 to 1,286 s each on 32 vCPUs (AMD EPYC).", "basin hopping on the learned potentials PET-MAD-XS and PET-MAD-S (1.6), 2 runs (69 atoms): 1,267 to 1,475 s each on 16 vCPUs (AMD EPYC).", "random changes to structures, with no calculation: 7 s on 4 vCPUs (AMD EPYC).", "relaxations with a learned potential, and not DFT, 4 runs (69 atoms): 1 to 35 s each on one shared H100.", "r²SCAN+rVV10 relaxations of a coverage's candidates in our DFT code, with other functionals' single points (69 atoms): 1,832 s on 32 vCPUs (AMD EPYC)."]}